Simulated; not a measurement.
{"formula": "ZnNi3O7", "space_group": "R-3", "property": "Bader charges", "method": {"name": "r²SCAN+U (U = 2.4 eV on Ni), with Bader's analysis of the density", "program": "our DFT code", "known_error": "In our tests on over 100 crystals, our DFT code's and VASP's mean charges of an element differed by 0.01 e in the median, and by about 0.3 e at most, in perchlorates, where our DFT code's match a calculation with all the electrons."}, "notes": ["Sites are numbered by element in the order of the structure's list, and are given only where an element's atoms differ by 0.05 e or more.", "A Bader charge is not an oxidation state: in a salt it's usually smaller, and in an alloy it also counts how the atoms share the space.", "Our own script averages the atoms' charges, and gives any maximum of the density on a bond between two like atoms of a non-metal or metalloid to those atoms.", "The remaining notes are on the crystal's structure and ground state.", "In a compound of low-spin Fe, Co or Ni without moments, the gap in r²SCAN+U can be too wide as well as too narrow."], "structure": {"cell": {"a": 7.372, "c": 14.058}, "sites": [["Zn", "6c", 0, 0, 0.1249], ["Ni", "18f", 0.0474, 0.2403, 0.6663], ["O", "6c", 0, 0, 0.2645], ["O", "18f", 0.0453, 0.2378, 0.4007], ["O", "18f", 0.0533, 0.2643, 0.927]], "relaxed_in": "r²SCAN+U (U = 2.4 eV on Ni)", "starting_structure": "a guess, made by putting other elements into another crystal's structure, and relaxing or resizing it with learned potentials"}, "values": {"mean_charges_e": {"Zn": 1.41, "Ni": 1.55, "O": -0.87}, "charges_of_unlike_sites_e": {"O1": -0.95, "O2": -0.79, "O3": -0.92}, "mean_basin_volumes_Å3": {"Zn": 10.4, "Ni": 6.6, "O": 11.4}}, "ground_state": {"method": "r²SCAN+U", "program": "our DFT code", "energy_above_hull_meV_per_atom": 118, "magnetic_order": "none"}, "run_times": {"this_property": ["Our DFT code, r²SCAN+U single point with Bader charges (22 atoms, 175 k-points): 14 s on 16 vCPUs (AMD EPYC)."]}}